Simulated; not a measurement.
{"formula": "Pd3Cu2In2", "space_group": "C2/m", "property": "optical response and colour of a metal", "method": {"name": "r²SCAN", "program": "dft", "known_error": "In our tests on 21 metals, its reflectance near 633 nm missed the measured one by 4 percentage points in the median, but by 19 to 28 in copper, TiN and AuAl₂, and in an earlier test by 38 in VN."}, "notes": ["The spectrum is that of independent particles, without local fields or spin–orbit coupling. The free electrons' damping isn't calculated, but taken as 0.1 eV. The transitions between bands are smeared by 0.1 eV, and their lifetimes, which would smooth peaks and dips, are left out.", "A reflectance is a flat surface's at normal incidence, and the colour is that of its mirror reflection in daylight. They and ε are means over polarisations. The film is free-standing and has that mean ε, and the sunlight is AM1.5G. The sphere is far smaller than the wavelength, and a value for a range is a mean over photon energy.", "r²SCAN puts the filled d bands of Cu too high, so any transitions from them begin too low, in a true metal by some tenths of an eV.", "The lowest plasmon is taken as the first energy at which ε₁ rises through zero with an ε₂ under 2, or under 5 if that zero is sharp."], "structure": {"cell": {"a": 8.421, "b": 4.173, "c": 6.281, "beta": 101.41}, "sites": [["Pd", "2a", 0, 0, 0], ["Pd", "4i", 0.4064, 0, 0.2894], ["Cu", "4i", 0.1246, 0, 0.4293], ["In", "4i", 0.2992, 0, 0.8292]], "relaxed_in": "r²SCAN", "starting_structure": "a calculated one from the Alexandria database"}, "values": {"unscreened_plasma_energy_of_free_electrons_eV": 7.24, "least_unscreened_plasma_energy_over_polarisations_eV": 6.56, "polarisation_of_plasmon_and_onset": "in the direction in which the crystal conducts best", "lowest_plasmon_eV": null, "interband_onset_eV": null, "reflectance_percent": {"450 nm": 46, "550 nm": 57, "633 nm": 65, "650 nm": 67}, "permittivity_at_633_nm": {"ε1": -8.3, "ε2": 9.2}, "interband_ε2": {"0.5 eV": 37, "0.75 eV": 14, "1 eV": 13, "1.25 eV": 14, "1.5 eV": 8.7, "2 eV": 8.5, "3 eV": 7.4, "5 eV": 6.4}, "plasmonic_quality_−ε1/ε2_at_633_nm": 0.91, "colour_CIELAB": {"L*": 80, "a*": 2, "b*": 11, "C*": 11}, "sunlight_absorbed_by_an_opaque_piece_percent": 29, "daylight_through_a_10_nm_film_percent": 42, "width_of_hyperbolic_range_eV": 0.0, "absorption_of_a_small_sphere_in_water_um2_per_um3": {"400 to 700 nm": 29, "700 to 1350 nm": 3.9}, "mean_interband_ε2_from_800_to_2500_nm": 15}, "ground_state": {"method": "r²SCAN", "program": "dft", "energy_above_hull_meV_per_atom": 67, "magnetic_order": "none"}, "notes_on_the_results": {"notes": ["The free electrons' plasma energy is 7.24 eV (7.9 nearly perpendicular to the bc plane, 7.2 along b and 6.6 at 7° from c). The plasmon is given for light polarised in the direction in which the crystal conducts best. That polarisation's ε₁ first rises through zero at 10.15 eV, but with an ε₂ of 2.2 that is too damped to count as a plasmon. With such a loss a zero counts only if its width is under a fifth of its energy, and this one's width is 10.01 eV. That polarisation has no plasmon up to 24 eV.", "For light polarised in the direction in which the crystal conducts best, the ε₂ of the transitions between bands is already over 1 at 0.3 eV, the lowest energy that is looked at, so no onset is given.", "At 633 nm, depending on the polarisation, the reflectance runs from 61 to 67%, a contrast of 6 points.", "The absorption of a small sphere of it in water has no strong, clear peak between 0.5 and 5 eV, but rises to 65 μm² per μm³ by 5 eV. The sphere's plasmon needs ε₁ near −3.5 and a small ε₂.", "From 4.10 eV to 5.31 eV, ε₁ is negative for one polarisation and positive for another, and that is the widest of several such stretches. But to count as hyperbolic it has to be larger in size than ε₂ in both, and no such range is 0.05 eV wide. Within that stretch it comes nearest at 4.65 eV, where ε is −0.65 + 6.2i along a and 0.66 + 6.3i perpendicular to the ab plane."]}, "run_times": {"this_property": ["r²SCAN single point with independent-particle optics (7 atoms, 576 k-points, 288-point k-mesh for the optics, 110 bands, k·p interpolation between the k-points): 2.0 min on 4 vCPUs (AMD EPYC)."]}}